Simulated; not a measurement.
{"property": "XPS core-level shifts at a defect", "host": "In₀.₅Ga₀.₅As, with In and Ga in alternate (001) planes (the real alloy is mostly random)", "formula": "InGaAs2", "space_group": "P-4m2", "defect": "Hf on a site of Ga", "symbol": "Hf_Ga(+1)", "charge": 1, "series": ["Core-level shifts of the host's atoms around a guest on a site of Ga in In₀.₅Ga₀.₅As, with In and Ga in alternate (001) planes (the real alloy is mostly random)"], "method": "Every value is calculated by DFT, and not measured, in the plane-wave PAW program VASP 6.6.1. The cell has 216 sites, on a lattice from r²SCAN in our DFT code, with one mean-value k-point, a cutoff of 410 eV, a finer grid for the density than usual and the PAW files As_GW, Ga_GW, Hf_sv_GW and In. The Ga that gets a hole has Ga_d_GW instead, whose d shell is in the valence, both with the hole and without, but not in the relaxation or the table of atoms. The In that gets a hole has In_d instead, whose d shell is in the valence, both with the hole and without, but not in the relaxation or the table of atoms. The start is the lowest state of this charge in an earlier search of many sites, shapes and spins, in r²SCAN and HSE06. Its relaxation is in the meta-GGA r²SCAN, as a closed shell. That state's bonds, charges and core levels are used to choose at most three atoms, within 5.5 Å of the defect. On that structure, r²SCAN, the screened hybrid HSE06 and the GGA PBEsol give each one's binding energy as the difference of two total energies (ΔSCF), without and with a whole core hole. Its electron leaves the cell, the valence electrons relax, and the atoms and the other core electrons are held. The hole has no spin, and there is no spin–orbit coupling. Such an energy holds a constant of the PAW file, so only its shift is given, from a reference in the same supercell. Our own code aligns each cell with the perfect one by its far atoms' core levels, and takes out the potential of a charged defect's images, as Kumagai and Oba's point charges (Phys. Rev. B 89, 195205) in the crystal's calculated static permittivity. Bader charges are from critic2, with the smooth valence density summed in the whole density's basins, so they can differ from all-electron ones. The warm-ups start from neutral atoms' density, which in a charged cell draws a harmless warning from VASP's mixer (BRMIX).", "definitions": "A positive shift is to a higher binding energy. It's that between two peaks of one sample, with one Fermi level, in the limit of few defects. A defect that moves the Fermi level also moves all the peaks together, which isn't counted. A charged defect's own potential is counted, with no screening by free carriers or by a nearby defect of the other sign. The initial-state part is from the Kohn–Sham core level in the ground state, and the screening part is the rest, which is negative where the electrons screen the hole better than at the reference. The final state is the one that an SCF with a closed shell reached, and there are no satellites, widths or intensities. Few atoms lie beside a dilute defect, so a shift doesn't show that its peak could be seen. A small v is a vacancy.", "lab_check": "This method missed its lab check, whose mark was a mean miss of 25%. On 36 shifts of a host's atom with one or two known bonds changed, r²SCAN's mean miss was 0.63 eV, or 56% of the measured shifts' mean size (59% in HSE06 and 52% in PBEsol). Of the 34 that were measured at 0.3 eV or more, it gave 33 the right sign and 1 almost no shift, but it gave the smaller shift of Si–H in silicon the wrong sign. All are lines of O, C, Si, Ge or As, so no metal's line was checked, and none was measured at a lone defect in a bulk crystal. They are of the same bond at a surface, at an interface or in a film, where its strain, screening and charge differ. Our shift was too large in 13 of the 14 where our defect was charged (mostly O–H), and too small in 15 of the 22 where it was neutral. On 6 shifts between two forms of a guest, mostly in heavily doped or implanted samples, r²SCAN's mean miss was 2.55 eV (89%), with every sign right. Most of that miss is from two shifts in SiO₂ between forms of opposite charge, which it made about 2.5 times too large.", "known_error": "In our tests in r²SCAN, a cell about twice as large moved 35 shifts at 16 charged defects by a mean 0.02 eV (1.5% of their mean size) and at most 0.08, and 12 shifts at 6 neutral ones by a mean 0.04 eV (6%) and at most 0.15, at a deep defect in silicon. A cutoff of 600 eV with harder PAW files for the light elements moved 20 shifts by a mean 0.01 eV (0.7%). Like atoms' core levels in the perfect cells differ by up to 0.04 eV, and mostly by under 0.01, so a shift of under 0.1 eV means little. Searching 47 defects again, with three times the random moves, found a state that was over 0.1 eV lower at 5 of their 154 stable charges (3%), all in oxides.", "notes": ["Hf's own line isn't given, as this defect is the reference for Hf's other forms in this crystal.", "With one k-point, atoms that should be alike beside a deep defect in silicon can differ in their places and shifts, and the most shifted of them is the one given. This host's narrow gap probably gives it the same error.", "This PAW file for As freezes the shallow 3d shell that holds the hole, which can put its shifts off, above all beside O or F. "], "lines": [{"line": "As 3d", "atom": "As2", "which": "the As whose bonds the defect changes most, or one of several such, which is on or near a site of its own, 2.6 Å from the nearest part of the defect", "neighbours_in_r²SCAN": "1 Ga at 2.50 Å, 1 Hf at 2.58 Å and 2 In at 2.66 Å", "Bader_charge_in_r²SCAN_e": -0.95, "against": "the line of As in the perfect crystal", "shift_eV": {"r²SCAN": 0.13, "HSE06": 0.15, "PBEsol": 0.1}, "agreement_between_methods": "The three methods don't settle the sign, as at least one is within 0.1 eV of zero. They span 0.05 eV, or 39% of their mean size.", "parts_in_r²SCAN_eV": {"initial_state": 0.05, "screening": 0.08}, "alignment_and_images_included_in_r²SCAN_eV": 0.17, "reference_sites_in_r²SCAN": [{"neighbours": "2 Ga at 2.48 Å and 2 In at 2.63 Å", "Bader_charge_e": -0.69}]}, {"line": "In 3d", "atom": "In7", "which": "of the In at and around the defect, the one with the largest initial-state shift, which is on or near a site of its own, 4.2 Å from the nearest part of the defect", "neighbours_in_r²SCAN": "4 As at 2.62 to 2.66 Å", "Bader_charge_in_r²SCAN_e": 0.71, "against": "the line of In in the perfect crystal", "shift_eV": {"r²SCAN": 0.26, "HSE06": 0.27, "PBEsol": 0.23}, "agreement_between_methods": "The three methods agree on the sign. They span 0.04 eV, or 16% of their mean size.", "parts_in_r²SCAN_eV": {"initial_state": 0.26, "screening": 0.0}, "alignment_and_images_included_in_r²SCAN_eV": 0.17, "reference_sites_in_r²SCAN": [{"neighbours": "4 As at 2.63 Å", "Bader_charge_e": 0.71}]}, {"line": "Ga 2p", "atom": "Ga14", "which": "of the Ga at and around the defect, the one with the largest initial-state shift, which is on or near a site of its own, 4.2 Å from the nearest part of the defect", "neighbours_in_r²SCAN": "4 As at 2.46 to 2.50 Å", "Bader_charge_in_r²SCAN_e": 0.69, "against": "the line of Ga in the perfect crystal", "shift_eV": {"r²SCAN": 0.24, "HSE06": 0.25, "PBEsol": 0.22}, "agreement_between_methods": "The three methods agree on the sign. They span 0.03 eV, or 13% of their mean size.", "parts_in_r²SCAN_eV": {"initial_state": 0.24, "screening": 0.0}, "alignment_and_images_included_in_r²SCAN_eV": 0.17, "reference_sites_in_r²SCAN": [{"neighbours": "4 As at 2.48 Å", "Bader_charge_e": 0.68}]}], "structure_in_r²SCAN": {"shape": "One Hf lies on a 4-fold site of Ga, with 4 As at 2.58 Å.", "largest_force_eV_per_Å": 0.03, "triplet_above_the_closed_shell_at_this_structure_and_k_point_eV": 1.18, "nearest_and_most_shifted_atoms": {"columns": "atom, x, y and z (Å from the defect's middle), Bader charge (e), and initial-state shift (eV; As 3d, Ga 2p and In 3d) from its own site in the perfect crystal, or for one of the defect's own atoms from its reference. The initial-state shifts of Ga and In are rough here, with the d shell frozen, which has moved them by up to 0.6 eV, or more than their size", "rows": ["Hf1 0.000 0.000 0.000 +1.76 –", "As2 0.000 2.172 1.389 -0.95 +0.05", "As3 0.001 -2.169 1.396 -0.95 +0.06", "As4 2.179 0.014 -1.382 -0.95 +0.05", "As5 -2.178 0.015 -1.383 -0.95 +0.05", "In6 -2.089 -2.103 -2.984 +0.71 +0.29", "In7 2.090 -2.103 -2.984 +0.71 +0.29", "In8 -2.115 -2.075 3.000 +0.71 +0.29", "In9 2.115 -2.076 3.000 +0.71 +0.28", "In10 2.089 2.128 -2.986 +0.71 +0.28", "In11 -2.088 2.129 -2.987 +0.71 +0.28", "In12 -2.113 2.100 2.998 +0.71 +0.29", "In13 2.114 2.100 2.999 +0.71 +0.29", "Ga14 0.000 -4.234 -0.013 +0.69 +0.24", "Ga15 -4.239 0.007 0.028 +0.68 +0.24", "Ga16 4.240 0.007 0.029 +0.68 +0.24"]}, "primitive_cell_Å": ["4.1530 0.0000 0.0000", "0.0000 4.1530 0.0000", "0.0000 0.0000 5.9224"], "supercell_matrix": [[3, -3, 0], [3, 3, 0], [0, 0, 3]], "nearest_image_Å": 17.6}, "run_times": ["r²SCAN relaxation in VASP, with core levels and a triplet's single point (216 atoms): 1,412 s on 16 vCPUs (AMD EPYC).", "r²SCAN relaxation of the perfect cell in VASP, with core levels (216 atoms): 1,506 s on 16 vCPUs (AMD EPYC).", "r²SCAN single point in VASP, and its Bader charges in critic2, 2 runs (216 atoms): 732 to 931 s each on 16 vCPUs (AMD EPYC, Intel Xeon).", "r²SCAN single points without a core hole and with each, in VASP, from a semilocal warm-up, 6 runs (216 atoms): 770 to 2,804 s each on 16 vCPUs (AMD EPYC).", "HSE06 single point without a core hole, in VASP, from a semilocal warm-up, 6 runs (216 atoms): 2,165 to 3,517 s each on 16 vCPUs (AMD EPYC, Intel Xeon).", "HSE06 single point with a core hole, in VASP, from a semilocal warm-up, 6 runs (216 atoms): 2,270 to 5,700 s each on 16 vCPUs (AMD EPYC).", "PBEsol single points without a core hole and with each, in VASP, from a semilocal warm-up, 6 runs (216 atoms): 593 to 1,661 s each on 16 vCPUs (AMD EPYC).", "PBEsol single point without a core hole, in VASP, from a semilocal warm-up (216 atoms): 262 s on 16 vCPUs (AMD EPYC)."]}